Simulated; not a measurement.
{"formula": "Na2PuTiSe4", "space_group": "P2/m", "property": "plasma frequency and Fermi velocity", "method": {"name": "r²SCAN", "program": "The DFT code and BoltzTraP2 26.3.1", "known_error": "In our tests on 28 metals, its plasma frequencies missed the measured ones by 13% in the median and were mostly too high, most of all in the magnets Fe and FeSn, at 1.7 and 2.6 times the measured."}, "notes": ["BoltzTraP2 interpolated the bands from 777 irreducible k-points. The sums over the Fermi surface are at 300 K, without spin–orbit coupling. The plasma frequency is Drude's, unscreened. All electrons are taken to have one mean free path λ, which isn't calculated. Correlations that make electrons heavier are left out.", "In reality an actinide's 5f bands are much changed by spin–orbit coupling and by correlation, which are left out, so these figures are only a rough guide wherever those bands reach the Fermi level.", "These are the figures of the magnetic order that is given, and can change much with that order.", "The remaining notes are on the crystal's structure and ground state.", "A partly filled 5f shell has several states in r²SCAN, and a calculation can end in one that is up to 0.1 eV per atom above the lowest, with another gap and another ranking of the magnetic orders.", "r²SCAN puts the filled 5f levels of plutonium too high and the empty ones too low, which can close a gap, and then makes its magnetic order unreliable.", "The ground state's two gaps alone don't show whether spin–orbit coupling has inverted the bands.", "r²SCAN can give a metal moments that are too large, or that the real one lacks, and can choose the wrong order."], "caution": "Some of these results are doubtful; see the notes after them.", "values": {"plasma_frequency_eV": 0.37, "rms_fermi_velocity_1e5_m_per_s": 1.02, "resistivity_times_mean_free_path_1e-16_ohm_m2": 410, "lowest_plasma_frequency_eV": 0.1, "highest_plasma_frequency_eV": 0.47, "resistivity_times_mean_free_path_along_best_axis_1e-16_ohm_m2": 272, "resistivity_times_mean_free_path_along_worst_axis_1e-16_ohm_m2": null, "spin_polarisation_of_current_percent": 100}, "structure": {"cell": {"a": 6.856, "b": 4.003, "c": 7.349, "beta": 108.26}, "sites": [["Na", "1a", 0, 0, 0], ["Na", "1e", 0.5, 0.5, 0], ["Pu", "1f", 0, 0.5, 0.5], ["Ti", "1g", 0.5, 0, 0.5], ["Se", "2m", 0.261, 0, 0.7322], ["Se", "2n", 0.2794, 0.5, 0.2827]], "relaxed_in": "r²SCAN", "starting_structure": "a calculated one from the Alexandria database"}, "ground_state": {"method": "r²SCAN", "program": "dft", "energy_above_hull_meV_per_atom": 40, "magnetic_order": "ferromagnetic", "kind_of_order_is_decided_in_this_method": false}, "notes_on_the_results": {"notes": ["The plasma frequency is 0.47 eV at 3° from a, 0.43 along b and 0.10 at 3° from the normal to the ab plane, with a root mean square of 0.37.", "The resistivity times λ is 272 × 10⁻¹⁶ Ω m² at 3° from a, 298 along b and 3600 at 3° from the normal to the ab plane, with a harmonic mean of 410. A product of over 999 isn't given as a value, since it is only rough, and the k-mesh's noise can make it far too low.", "The mean plasma frequency is 0.37 eV for the majority spin and 0.00 eV for the minority spin, which add in squares. In these sums the two spins have 0.12 and 0.00 states per eV and atom. With one relaxation time, the current's spin polarisation is 100%, in favour of the majority spin.", "A plasma frequency under 0.2 eV may be mostly the k-mesh's noise.", "In this method it has few carriers, whose number rests on a slight overlap of the bands, so these figures are only rough.", "The remaining notes are on the crystal's structure and ground state.", "The ground state's moments on plutonium are the spins alone, without the orbital moments that spin–orbit coupling brings. The real moments on plutonium, and their order, may be quite different, or they may vanish.", "The magnetic order is undecided, since the lowest states are too close to rank with confidence.", "The gap depends on the order: in r²SCAN and on the same k-points, another state, with opposed spins and no net moment, has a gap of 0.36 eV.", "The ground state's bands, in r²SCAN, touch or overlap only slightly, and that functional can close a real gap."]}, "run_times": {"this_property": ["r²SCAN single point with band energies, 5 runs (8 atoms, 480 k-points, spin-polarised): from 1.8 min (bands at 297 k-points) to 2.5 min (bands at 320 k-points) on 16 vCPUs (Intel Xeon), summing to 11 min.", "BoltzTraP2, band interpolation and Boltzmann transport, 3 runs (8 atoms, 5 bands): from 2 s (113 irreducible k-points) to 4 s (777 irreducible k-points) on 4 vCPUs (AMD EPYC), summing to 9 s.", "Together these used 2.9 vCPU-hours."]}}